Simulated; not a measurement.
{"formula": "MoO(SO4)", "space_group": "P-1", "property": "dielectric response", "method": {"name": "r²SCAN+U (U = 2.7 eV on Mo) finite displacements for the vibrations and the Born charges, by forces and Berry phases, and HSE06 perturbation theory for the electronic permittivity, at 0 K, in its magnetic order", "program": "dft", "known_error": "In our tests of this method on magnetic insulators in which HSE06 gave a value, most of them with a U, the electronic permittivity was typically 5% from the measured one (12 crystals, whose mean errors reached 10%), and the static one typically 7% (15, many measured at room temperature, whose mean errors reached 21%), but no tested crystal had a moment on a 4d or 5d metal."}, "notes": ["The indices and the reflectance, at normal incidence, hold well below the gap and above the vibrations, and the polarisability is by Clausius and Mossotti's relation. A single permittivity is a mean over directions, and the single index and the reflectance follow from the mean electronic permittivity. The principal indices are listed lowest first, and the birefringence is their spread.", "Tensors have x along a and y in the plane of a and b, and a Born tensor is that of the atom at its site's listed position, with a row for each direction of the field. An element's sites are numbered in the structure's order.", "The listed frequencies are harmonic, at Γ and transverse, with each degenerate set given once. Stability away from Γ wasn't calculated.", "The remaining notes are on the crystal's structure and ground state.", "The gap in r²SCAN+U may be too narrow, but a U on Mo or W can also open a gap in a crystal that is really a metal.", "r²SCAN+U can choose the wrong magnetic order, or give one to a crystal that really has none."], "caution": "Some of these results are doubtful; see the notes after them.", "values": {"static_permittivity": 9.66, "electronic_permittivity": 5.11, "ionic_permittivity": 4.55, "refractive_index": 2.26, "principal_refractive_indices": [1.759, 1.818, 2.988], "birefringence": 1.229, "reflectance_below_the_gap": 0.149, "electronic_polarisability_Å3_per_formula_unit": 12.1, "static_permittivity_tensor": [[8.8, -1.42, -1.91], [-1.42, 7.49, 2.39], [-1.91, 2.39, 12.7]], "electronic_permittivity_tensor": [[3.85, -0.8, -1.63], [-0.8, 3.95, 1.81], [-1.63, 1.81, 7.53]], "born_charges_e": [{"site": "Mo1", "mean": 5.98, "tensor": [[5.36, -1.62, -0.95], [0.05, 4.89, 1.35], [-0.38, 2.06, 7.69]]}, {"site": "Mo2", "mean": 3.71, "tensor": [[2.53, -0.45, 0.05], [-0.25, 4.51, 0.16], [1.22, 1.23, 4.09]]}, {"site": "S", "mean": 4.5, "tensor": [[4.71, -0.04, 0.01], [-0.17, 4.42, -0.33], [0.34, -0.21, 4.36]]}, {"site": "O1", "mean": -2.24, "tensor": [[-0.98, 0.87, 1.15], [0.15, -1.75, -1.41], [0.37, -2.16, -3.99]]}, {"site": "O2", "mean": -1.76, "tensor": [[-2.38, -0.68, 1.08], [-0.69, -1.23, 0.46], [0.91, 0.36, -1.68]]}, {"site": "O3", "mean": -1.68, "tensor": [[-1.09, -0.48, -0.29], [-0.52, -2.18, -0.92], [-0.44, -1.03, -1.75]]}, {"site": "O4", "mean": -1.89, "tensor": [[-2.98, 0.72, -1.07], [0.66, -1.23, 0.46], [-1.06, 0.4, -1.45]]}, {"site": "O5", "mean": -1.78, "tensor": [[-1.22, 0.66, -0.44], [0.68, -2.73, 0.99], [-0.53, 1.0, -1.38]]}], "infrared_active_frequencies_cm-1": [112, 121, 172, 202, 207, 261, 287, 315, 320, 366, 370, 416, 505, 567, 630, 653, 680, 1033, 1060, 1094, 1137], "permittivity_that_each_adds": [0.06, 0.18, 0.15, 0.35, 0.46, 0.03, 0.25, 0.47, 0.45, 0.39, 0.09, 0.02, 0.05, 0.01, 0.05, 0.01, 0.82, 0.16, 0.13, 0.23, 0.21], "other_optical_frequencies_cm-1": [81, 134, 140, 212, 236, 312, 324, 345, 405, 497, 566, 645, 649, 753, 1051, 1082, 1145, 1161], "highest_polar_longitudinal_frequency_cm-1": 1264}, "structure": {"cell": {"a": 5.181, "b": 5.268, "c": 7.367, "alpha": 110.07, "beta": 108.97, "gamma": 92.44}, "sites": [["Mo", "1a", 0, 0, 0], ["Mo", "1g", 0, 0.5, 0.5], ["S", "2i", 0.396, 0.1415, 0.7522], ["O", "2i", 0.0645, 0.2954, 0.236], ["O", "2i", 0.2946, 0.1865, 0.9258], ["O", "2i", 0.2767, 0.8687, 0.5865], ["O", "2i", 0.2987, 0.8258, 0.164], ["O", "2i", 0.3351, 0.3565, 0.6688]], "relaxed_in": "r²SCAN+U (U = 2.7 eV on Mo)", "starting_structure": "a calculated one from the Alexandria database"}, "ground_state": {"method": "r²SCAN+U", "program": "dft", "energy_above_hull_meV_per_atom": 0, "magnetic_order": "antiferromagnetic"}, "notes_on_the_results": {"notes": ["Those differ slightly, which adds to the error of any difference between the runs, and can by itself fail a check.", "Perturbation theory here doesn't take r²SCAN with spin, so the electronic permittivity is HSE06's, on the same structure. The field's k-mesh was a little too coarse. So HSE06's response is corrected by half of the change that PBEsol+U shows from that mesh to a converged one, since HSE06's electronic permittivity changed by about that share in our tests. Uncorrected, the mean electronic permittivity is 5.06.", "Of the 4.55 that the ions add to the mean permittivity, 0.82 comes from the vibration at 680 cm⁻¹ (kinetic energy 76% O and 24% Mo), 0.47 from that at 315 cm⁻¹ (79% O and 20% Mo) and 0.46 from that at 207 cm⁻¹ (47% Mo, 42% O and 11% S). The lowest vibration that adds 0.1 or more is at 121 cm⁻¹ (52% Mo and 45% O), and adds 0.18. The polar vibrations' mean frequency, weighted by what each adds and taken over inverse squares, is 284 cm⁻¹. That leaves out those under 121 cm⁻¹, which together add only 0.06.", "The lowest optical vibration's kinetic energy is 88% O and 12% S, and the highest one's 61% O and 39% S.", "The structure's symmetry forbids piezoelectricity.", "For comparison, the crystal was relaxed again and calculated wholly in PBEsol, with a U of 4.38 eV on Mo. Its volume there is 1.0% larger. Its gap on the k-mesh is then 1.74 eV. That gives a mean electronic permittivity of 4.90 and a static one of 9.26, with the lowest vibration at 75 cm⁻¹. That relaxation, and any run in PBEsol with phonons or Berry phases, count in this record's times, but not in its values."]}, "run_times": {"this_property": ["r²SCAN+U finite-difference Γ-point phonons with their ground state (28 atoms, 48 k-points, spin-polarised): 7.9 min on 16 vCPUs (AMD EPYC).", "r²SCAN+U single point with Berry-phase polarisation, 43 runs (28 atoms, 4×4×4 k-mesh, spin-polarised): 13 to 41 s each on 16 vCPUs (AMD EPYC), summing to 25 min.", "HSE06 single point (28 atoms, 3×3×3 k-mesh, spin-polarised): 9.4 min on 16 vCPUs (AMD EPYC).", "HSE06 DFPT permittivity and Born charges with their ground state (28 atoms, 3×3×3 k-mesh, spin-polarised): 41 min on 32 vCPUs (AMD EPYC).", "PBEsol+U single point, 3 runs (28 atoms, spin-polarised): from 8 s (36 k-points) to 19 s (120 k-points) on 16 vCPUs (AMD EPYC), summing to 35 s.", "PBEsol+U search for the lowest filling of the orbitals (28 atoms, 8 k-points, spin-polarised, light settings): 22 s on 4 vCPUs (AMD EPYC).", "PBEsol+U single point with band energies, 4 runs (28 atoms, 120 k-points, spin-polarised): from 22 s (bands at 32 k-points) to 48 s (bands at 125 k-points) on 16 vCPUs (AMD EPYC), summing to 2.4 min.", "PBEsol+U DFPT permittivity and Born charges with their ground state (28 atoms, 3×3×3 k-mesh, spin-polarised): 2.6 min on 16 vCPUs (AMD EPYC).", "PBEsol+U DFPT permittivity and Born charges with their ground state (28 atoms, 48 k-points, 5×5×5 k-mesh for the density and further k-points of its own for the field's response, spin-polarised): 3.7 min on 16 vCPUs (AMD EPYC).", "PBEsol+U relaxation, 2 runs (28 atoms, spin-polarised): 25 s (36 k-points, 11 steps) and 36 s (120 k-points, 5 steps) on 16 vCPUs (AMD EPYC).", "PBEsol+U DFPT Γ-point phonons, permittivity and Born charges with their ground state (28 atoms, 48 k-points, 5×5×5 k-mesh for the density and further k-points of its own for the field's response, spin-polarised): 11 min on 16 vCPUs (AMD EPYC).", "Together these used 38 vCPU-hours."]}}